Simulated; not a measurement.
{"material": "amorphous Sc₀.₈Ga₀.₂O₁.₅ on InAlAs₂", "family": "amorphous insulators on silicon, germanium and other cubic channels", "design": {"channel": "InAlAs2", "host": "Sc", "guest": "Ga", "share": 0.2, "nitrogen": 0}, "what": "one periodic stack of amorphous Sc₀.₈Ga₀.₂O₁.₅ and InAlAs₂(001), with two interfaces", "formula": "Al24Ga12In24Sc48As40O102", "method": "A stack is periodic, with two abrupt interfaces on InAlAs₂(001), and has no native oxide, interlayer, hydrogen or fixed charge. Both of the channel's faces end in Al and In. The insulator has just enough extra anions to take the electrons of the faces' cut bonds. The channel is an unstrained, ordered cell of eight atoms, and not a random alloy. The insulator was melted and quenched between the faces by the learned potential PET-MAD, with every mass set to 25 u, under restraints that keep the channel whole, its back bonds free of anions, the anions apart and the film unpolarised. Then r²SCAN relaxed it for up to about eight steps at one k-point, with the channel's inner planes held, and lined up the two sides by the potentials at their atoms. The insulator's edges are medians over 6 cells of the glass alone, which PET-MAD quenched and r²SCAN relaxed. They are from PBE0 with 1/ε∞ of exact exchange, in one snapshot of PET-MAD's zero-point and 300 K vibrations. The channel's edges are HSE06's at r²SCAN's lattice, with the valence edge raised as spin–orbit coupling raises r²SCAN's. The code is our DFT code, but for the channel's lattice and spin–orbit shift and the glass's ε∞, which are VASP's.", "check_against_measurements": {"summary": "This method failed its check, against internal photoemission from one group on 12 channels and photoemission from seven groups on silicon. Between channels, a change in the insulator's conduction edge over the channel's valence edge was 0.68 eV off (root mean square), where 0.5 was allowed and predicting no change gives 0.70. A change of insulator was 0.69 eV off for electrons, against 0.64, and 0.87 for holes, against 0.92. Without silica, both were about twice as far off as predicting no change. Against internal photoemission, the conduction edges of insulators other than silica lay 0.5 eV too low on silicon, on average, and 0.5 eV too high on germanium. Barriers for holes were 0.7 eV too high on average, and Al₂O₃'s and HfO₂'s on silicon 0.9 to 2.3 eV too high. Nine of the alloy channels weren't compared, SiGe among them. The channel's gap, which the barrier for electrons subtracts, is unchecked, as are the density, the permittivity and the bonds.", "properties": {}}, "caveats": ["The potential feels no long-range field, and it sets where the ions near the interface end up, and so the interface's dipole. Melting eight pairs again in r²SCAN moved their mean barriers by up to 0.7 eV, and the standard errors leave that out.", "A stack has a gap if r²SCAN gives it over 0.3 eV at its one k-point. The others are averaged in, and the mean is unsound if they are the majority.", "By our own rule, a cell is partly crystallised if its cations' strongest Bragg peak is over half a perfect crystal's. Glassy ones have 0.15 to 0.4 of it, and some lie between.", "The hybrid's gaps of these glasses can miss those of real films by about 2 eV either way. Silica's is 9.9 eV against a measured 8.9 (Afanas'ev and Stesmans, 2000)."], "this_stack": {"electron_barrier_ev": 1.335, "hole_barrier_ev": 3.081, "r2scan_gap_at_one_k_point_ev": 1.913}, "mean_of_all_stacks": {"electron_barrier_ev": 1.588, "hole_barrier_ev": 2.828, "percent_with_a_gap": 100.0}, "partly_crystallised": false, "strongest_bragg_peak_of_the_cations": 0.319, "mean_atom_of_the_channel_faces": {"bonds_to_insulator_anions": 2.188, "bonds_to_insulator_cations": 0.5, "bonds_along_the_face": 0.0, "share_with_under_four_bonds": 0.0}, "largest_force_left_ev_angstrom": 0.464, "quench_ps": 13.8, "structure_from_learned_potential": {"lattice_angstrom": [[11.771, 0.0, 0.0], [0.0, 11.771, 0.0], [0.0, 0.0, 31.996]], "sites_fractional": [["Al", 0.9861, 0.9795, 0.4586], ["In", 0.2737, 0.2717, 0.4602], ["Al", 0.9873, 0.4928, 0.4575], ["In", 0.2696, 0.7817, 0.4545], ["Al", 0.4664, 0.0077, 0.467], ["In", 0.7638, 0.2719, 0.4552], ["Al", 0.4465, 0.5106, 0.4897], ["In", 0.7612, 0.7621, 0.4517], ["As", 0.1172, 0.3746, 0.4153], ["As", 0.3832, 0.1292, 0.4122], ["As", 0.1134, 0.8768, 0.4096], ["As", 0.3934, 0.6225, 0.4208], ["As", 0.6054, 0.3849, 0.417], ["As", 0.8876, 0.1239, 0.4156], ["As", 0.6019, 0.8845, 0.4195], ["As", 0.8901, 0.6272, 0.4073], ["Al", 0.003, 0.2503, 0.3686], ["In", 0.2515, 0.0042, 0.3664], ["Al", 0.0029, 0.751, 0.3647], ["In", 0.2535, 0.5052, 0.3701], ["Al", 0.5066, 0.255, 0.3689], ["In", 0.7459, 0.0003, 0.3696], ["Al", 0.5009, 0.7486, 0.3705], ["In", 0.7452, 0.4938, 0.3681], ["As", 0.1142, 0.125, 0.3219], ["As", 0.3858, 0.375, 0.3219], ["As", 0.1142, 0.625, 0.3219], ["As", 0.3858, 0.875, 0.3219], ["As", 0.6142, 0.125, 0.3219], ["As", 0.8858, 0.375, 0.3219], ["As", 0.6142, 0.625, 0.3219], ["As", 0.8858, 0.875, 0.3219], ["Al", 0.0, 0.0, 0.2759], ["In", 0.25, 0.25, 0.2759], ["Al", 0.0, 0.5, 0.2759], ["In", 0.25, 0.75, 0.2759], ["Al", 0.5, 0.0, 0.2759], ["In", 0.75, 0.25, 0.2759], ["Al", 0.5, 0.5, 0.2759], ["In", 0.75, 0.75, 0.2759], ["As", 0.1142, 0.375, 0.2299], ["As", 0.3858, 0.125, 0.2299], ["As", 0.1142, 0.875, 0.2299], ["As", 0.3858, 0.625, 0.2299], ["As", 0.6142, 0.375, 0.2299], ["As", 0.8858, 0.125, 0.2299], ["As", 0.6142, 0.875, 0.2299], ["As", 0.8858, 0.625, 0.2299], ["Al", 0.0, 0.25, 0.1839], ["In", 0.25, 0.0, 0.1839], ["Al", 0.0, 0.75, 0.1839], ["In", 0.25, 0.5, 0.1839], ["Al", 0.5, 0.25, 0.1839], ["In", 0.75, 0.0, 0.1839], ["Al", 0.5, 0.75, 0.1839], ["In", 0.75, 0.5, 0.1839], ["As", 0.1142, 0.125, 0.138], ["As", 0.3858, 0.375, 0.138], ["As", 0.1142, 0.625, 0.138], ["As", 0.3858, 0.875, 0.138], ["As", 0.6142, 0.125, 0.138], ["As", 0.8858, 0.375, 0.138], ["As", 0.6142, 0.625, 0.138], ["As", 0.8858, 0.875, 0.138], ["Al", 0.0127, 0.9905, 0.0923], ["In", 0.2445, 0.2562, 0.0897], ["Al", 0.0133, 0.4882, 0.0922], ["In", 0.2618, 0.7368, 0.0896], ["Al", 0.5094, 0.9945, 0.0919], ["In", 0.7643, 0.2345, 0.0911], ["Al", 0.5009, 0.4994, 0.0908], ["In", 0.7496, 0.7473, 0.0901], ["As", 0.1065, 0.3664, 0.0394], ["As", 0.3921, 0.121, 0.0476], ["As", 0.1072, 0.8503, 0.0489], ["As", 0.3992, 0.6169, 0.038], ["As", 0.616, 0.3612, 0.0506], ["As", 0.9068, 0.1126, 0.0419], ["As", 0.6177, 0.8753, 0.0396], ["As", 0.8891, 0.6076, 0.0501], ["Al", 0.959, 0.2322, 0.9782], ["In", 0.2658, 0.9677, 0.0163], ["Al", 0.9786, 0.6845, 0.9876], ["In", 0.255, 0.4802, 0.994], ["Al", 0.4896, 0.2557, 0.0026], ["In", 0.8025, 0.9532, 0.9992], ["Al", 0.4853, 0.7757, 0.9887], ["In", 0.7698, 0.4655, 0.0073], ["Sc", 0.3614, 0.0098, 0.8415], ["Sc", 0.3588, 0.4822, 0.8745], ["Sc", 0.0801, 0.1292, 0.8324], ["Sc", 0.4788, 0.5852, 0.6795], ["Ga", 0.1619, 0.9373, 0.7801], ["O", 0.5837, 0.9313, 0.6199], ["O", 0.6084, 0.8256, 0.8569], ["O", 0.9975, 0.476, 0.8952], ["O", 0.8892, 0.6174, 0.9482], ["Sc", 0.4918, 0.2464, 0.7006], ["O", 0.1826, 0.7751, 0.5158], ["O", 0.7363, 0.6465, 0.8833], ["O", 0.8205, 0.4947, 0.7127], ["Sc", 0.7866, 0.0893, 0.6979], ["Ga", 0.8678, 0.2743, 0.8341], ["O", 0.5715, 0.2366, 0.956], ["O", 0.3742, 0.9886, 0.657], ["O", 0.7631, 0.0397, 0.5651], ["Sc", 0.3734, 0.985, 0.7256], ["Sc", 0.5989, 0.9395, 0.7628], ["O", 0.0335, 0.7425, 0.7468], ["O", 0.8137, 0.6598, 0.5033], ["Ga", 0.6849, 0.244, 0.7656], ["O", 0.7046, 0.0873, 0.7655], ["O", 0.5569, 0.7873, 0.9398], ["Sc", 0.9142, 0.367, 0.7469], ["O", 0.3495, 0.4117, 0.8098], ["Sc", 0.4209, 0.3789, 0.6228], ["O", 0.4642, 0.3476, 0.8905], ["Ga", 0.8922, 0.4136, 0.5968], ["O", 0.9933, 0.2492, 0.7898], ["Sc", 0.6055, 0.9334, 0.9045], ["Ga", 0.9899, 0.6407, 0.7882], ["O", 0.6976, 0.3006, 0.5203], ["Sc", 0.2047, 0.7939, 0.95], ["O", 0.2031, 0.5345, 0.8494], ["O", 0.1747, 0.4582, 0.5695], ["O", 0.5851, 0.1957, 0.585], ["O", 0.4347, 0.1654, 0.8335], ["O", 0.5732, 0.7123, 0.6579], ["Sc", 0.1557, 0.5267, 0.6287], ["Sc", 0.4297, 0.55, 0.7786], ["Sc", 0.7563, 0.7602, 0.8311], ["Sc", 0.8599, 0.7759, 0.9212], ["O", 0.0664, 0.6985, 0.8346], ["O", 0.023, 0.9622, 0.8064], ["Sc", 0.45, 0.8312, 0.6496], ["O", 0.0009, 0.2908, 0.6993], ["Sc", 0.9861, 0.7324, 0.501], ["O", 0.1389, 0.1224, 0.6764], ["O", 0.8699, 0.1182, 0.8421], ["Sc", 0.5165, 0.2544, 0.5286], ["O", 0.773, 0.9341, 0.9288], ["Sc", 0.8049, 0.6846, 0.571], ["O", 0.4125, 0.3658, 0.4862], ["Ga", 0.7397, 0.6091, 0.745], ["O", 0.0194, 0.4874, 0.779], ["Sc", 0.016, 0.2143, 0.6417], ["O", 0.353, 0.7101, 0.6814], ["Sc", 0.7152, 0.3877, 0.6762], ["O", 0.7525, 0.8705, 0.7818], ["Sc", 0.4948, 0.6479, 0.5666], ["Sc", 0.9203, 0.6123, 0.6732], ["O", 0.2486, 0.7209, 0.8972], ["O", 0.6753, 0.1162, 0.8939], ["O", 0.1975, 0.2273, 0.5167], ["O", 0.3499, 0.8297, 0.9827], ["Sc", 0.1198, 0.0918, 0.5494], ["O", 0.1207, 0.6501, 0.9709], ["O", 0.8077, 0.8522, 0.6049], ["O", 0.0326, 0.7763, 0.9135], ["O", 0.7727, 0.2695, 0.7165], ["O", 0.2215, 0.0871, 0.8678], ["O", 0.8081, 0.7164, 0.7098], ["O", 0.2041, 0.3341, 0.749], ["Sc", 0.7417, 0.2623, 0.9338], ["Sc", 0.0467, 0.8592, 0.8591], ["O", 0.9014, 0.8646, 0.4738], ["Sc", 0.1428, 0.089, 0.9214], ["Sc", 0.1955, 0.6063, 0.5383], ["O", 0.028, 0.9759, 0.5916], ["O", 0.5403, 0.2945, 0.7607], ["Sc", 0.8269, 0.5043, 0.9075], ["O", 0.3617, 0.5967, 0.5243], ["Ga", 0.6749, 0.9046, 0.5752], ["O", 0.6448, 0.7571, 0.5581], ["O", 0.2214, 0.4606, 0.9261], ["O", 0.5468, 0.3977, 0.6715], ["O", 0.0641, 0.0297, 0.4988], ["O", 0.9667, 0.735, 0.5608], ["O", 0.0129, 0.0253, 0.8898], ["Sc", 0.3094, 0.8731, 0.5462], ["O", 0.8665, 0.1447, 0.9451], ["O", 0.2895, 0.6546, 0.7722], ["Sc", 0.7524, 0.2191, 0.5747], ["O", 0.8266, 0.6359, 0.7931], ["O", 0.8004, 0.6391, 0.6327], ["O", 0.2266, 0.8888, 0.7319], ["O", 0.4619, 0.5622, 0.9196], ["O", 0.8148, 0.3359, 0.8825], ["Sc", 0.8547, 0.0056, 0.7915], ["O", 0.8636, 0.3443, 0.9739], ["O", 0.9015, 0.8146, 0.9817], ["O", 0.2559, 0.0101, 0.5753], ["O", 0.0656, 0.5785, 0.4926], ["Ga", 0.8499, 0.0529, 0.8978], ["O", 0.2307, 0.8746, 0.8276], ["O", 0.0813, 0.2428, 0.9447], ["O", 0.9882, 0.4876, 0.633], ["O", 0.9332, 0.2666, 0.5826], ["O", 0.995, 0.7757, 0.6623], ["Sc", 0.9214, 0.8524, 0.7148], ["O", 0.3753, 0.9041, 0.4882], ["Sc", 0.5136, 0.1797, 0.8901], ["O", 0.1438, 0.5645, 0.6941], ["O", 0.3751, 0.157, 0.7319], ["O", 0.7763, 0.9252, 0.6878], ["Sc", 0.2641, 0.1052, 0.6348], ["O", 0.4331, 0.6223, 0.8402], ["O", 0.4439, 0.9651, 0.7863], ["Sc", 0.7414, 0.4904, 0.5093], ["Sc", 0.0566, 0.8053, 0.6057], ["Ga", 0.2398, 0.4421, 0.7082], ["Ga", 0.8777, 0.9955, 0.6034], ["Sc", 0.1546, 0.4107, 0.8085], ["Sc", 0.3855, 0.254, 0.7859], ["Sc", 0.1068, 0.6092, 0.9009], ["O", 0.8718, 0.8497, 0.8591], ["Sc", 0.1114, 0.1906, 0.7331], ["O", 0.6137, 0.1427, 0.6797], ["O", 0.1572, 0.2131, 0.6001], ["Sc", 0.5548, 0.677, 0.8893], ["O", 0.1868, 0.0978, 0.7817], ["O", 0.8662, 0.4177, 0.4734], ["O", 0.2673, 0.408, 0.6515], ["O", 0.8752, 0.1099, 0.6432], ["O", 0.5195, 0.9041, 0.7113], ["O", 0.4036, 0.2099, 0.6457], ["Sc", 0.5195, 0.4193, 0.9425], ["O", 0.4601, 0.545, 0.6145], ["O", 0.9247, 0.0247, 0.7348], ["O", 0.3835, 0.4869, 0.7225], ["O", 0.4082, 0.7894, 0.5848], ["O", 0.3856, 0.3162, 0.5674], ["Sc", 0.7216, 0.7856, 0.6583], ["O", 0.7608, 0.3479, 0.6212], ["O", 0.1703, 0.6767, 0.5978], ["O", 0.6915, 0.4452, 0.9433], ["O", 0.5852, 0.5915, 0.7453], ["Sc", 0.2605, 0.7003, 0.8331], ["Ga", 0.1039, 0.3647, 0.9078], ["Sc", 0.5297, 0.0904, 0.6302], ["O", 0.402, 0.3655, 0.9847], ["O", 0.575, 0.5383, 0.5166], ["Sc", 0.2149, 0.7122, 0.7206], ["O", 0.5114, 0.1073, 0.5023], ["O", 0.4588, 0.0146, 0.8941], ["O", 0.781, 0.3401, 0.7937], ["Ga", 0.2292, 0.3149, 0.5623], ["O", 0.1881, 0.9665, 0.9559], ["O", 0.1195, 0.2958, 0.8556], ["O", 0.8208, 0.5104, 0.5615]]}, "structure_after_r2scan": {"lattice_angstrom": [[11.771, 0.0, 0.0], [0.0, 11.771, 0.0], [0.0, 0.0, 31.996]], "sites_fractional": [["Al", 0.9838, 0.978, 0.4603], ["In", 0.2613, 0.2664, 0.4631], ["Al", 0.9803, 0.4932, 0.4581], ["In", 0.2632, 0.78, 0.4531], ["Al", 0.4587, 0.0094, 0.47], ["In", 0.7606, 0.2724, 0.4575], ["Al", 0.4383, 0.5068, 0.4861], ["In", 0.7556, 0.7624, 0.4513], ["As", 0.1131, 0.3752, 0.4164], ["As", 0.3804, 0.1313, 0.4146], ["As", 0.1103, 0.8805, 0.4096], ["As", 0.3898, 0.6241, 0.4195], ["As", 0.6047, 0.3834, 0.4171], ["As", 0.8864, 0.1258, 0.4179], ["As", 0.5969, 0.8863, 0.4206], ["As", 0.8868, 0.6277, 0.4078], ["Al", 0.0013, 0.2498, 0.3689], ["In", 0.2525, 0.0051, 0.3669], ["Al", 0.002, 0.7509, 0.3651], ["In", 0.2512, 0.503, 0.37], ["Al", 0.5051, 0.2542, 0.3694], ["In", 0.7457, 0.0005, 0.3706], ["Al", 0.5004, 0.7496, 0.3701], ["In", 0.744, 0.4923, 0.368], ["As", 0.1142, 0.125, 0.3219], ["As", 0.3858, 0.375, 0.3219], ["As", 0.1142, 0.625, 0.3219], ["As", 0.3858, 0.875, 0.3219], ["As", 0.6142, 0.125, 0.3219], ["As", 0.8858, 0.375, 0.3219], ["As", 0.6142, 0.625, 0.3219], ["As", 0.8858, 0.875, 0.3219], ["Al", 0.0, 0.0, 0.2759], ["In", 0.25, 0.25, 0.2759], ["Al", 0.0, 0.5, 0.2759], ["In", 0.25, 0.75, 0.2759], ["Al", 0.5, 0.0, 0.2759], ["In", 0.75, 0.25, 0.2759], ["Al", 0.5, 0.5, 0.2759], ["In", 0.75, 0.75, 0.2759], ["As", 0.1142, 0.375, 0.2299], ["As", 0.3858, 0.125, 0.2299], ["As", 0.1142, 0.875, 0.2299], ["As", 0.3858, 0.625, 0.2299], ["As", 0.6142, 0.375, 0.2299], ["As", 0.8858, 0.125, 0.2299], ["As", 0.6142, 0.875, 0.2299], ["As", 0.8858, 0.625, 0.2299], ["Al", 0.0, 0.25, 0.1839], ["In", 0.25, 0.0, 0.1839], ["Al", 0.0, 0.75, 0.1839], ["In", 0.25, 0.5, 0.1839], ["Al", 0.5, 0.25, 0.1839], ["In", 0.75, 0.0, 0.1839], ["Al", 0.5, 0.75, 0.1839], ["In", 0.75, 0.5, 0.1839], ["As", 0.1142, 0.125, 0.138], ["As", 0.3858, 0.375, 0.138], ["As", 0.1142, 0.625, 0.138], ["As", 0.3858, 0.875, 0.138], ["As", 0.6142, 0.125, 0.138], ["As", 0.8858, 0.375, 0.138], ["As", 0.6142, 0.625, 0.138], ["As", 0.8858, 0.875, 0.138], ["Al", 0.0082, 0.9944, 0.092], ["In", 0.2415, 0.2591, 0.09], ["Al", 0.0081, 0.4927, 0.0921], ["In", 0.2561, 0.7431, 0.0896], ["Al", 0.5046, 0.9984, 0.0915], ["In", 0.7584, 0.2406, 0.0917], ["Al", 0.4951, 0.504, 0.0906], ["In", 0.7438, 0.7541, 0.0912], ["As", 0.0999, 0.3688, 0.0396], ["As", 0.3891, 0.1278, 0.0469], ["As", 0.102, 0.8555, 0.0481], ["As", 0.3912, 0.6239, 0.0373], ["As", 0.6091, 0.3663, 0.0513], ["As", 0.901, 0.1218, 0.0431], ["As", 0.6101, 0.8776, 0.0397], ["As", 0.8868, 0.6206, 0.0516], ["Al", 0.9467, 0.25, 0.9815], ["In", 0.2559, 0.9805, 0.0154], ["Al", 0.9642, 0.7028, 0.9882], ["In", 0.2425, 0.4894, 0.9937], ["Al", 0.4807, 0.2677, 0.0022], ["In", 0.7883, 0.969, 0.0011], ["Al", 0.4721, 0.7863, 0.9882], ["In", 0.7582, 0.4844, 0.0108], ["Sc", 0.3357, 0.0426, 0.8455], ["Sc", 0.3453, 0.5022, 0.876], ["Sc", 0.0616, 0.1501, 0.8301], ["Sc", 0.4386, 0.5864, 0.6682], ["Ga", 0.1561, 0.9562, 0.7824], ["O", 0.5483, 0.9367, 0.6161], ["O", 0.5911, 0.853, 0.8546], ["O", 0.9763, 0.5015, 0.9005], ["O", 0.8627, 0.6449, 0.9505], ["Sc", 0.4835, 0.2561, 0.7009], ["O", 0.168, 0.7712, 0.5129], ["O", 0.7095, 0.6633, 0.8829], ["O", 0.8128, 0.5136, 0.7155], ["Sc", 0.763, 0.1017, 0.7008], ["Ga", 0.8674, 0.3049, 0.8412], ["O", 0.5617, 0.2528, 0.9552], ["O", 0.3621, 0.9895, 0.6615], ["O", 0.724, 0.0564, 0.5793], ["Sc", 0.3714, 0.999, 0.7297], ["Sc", 0.5794, 0.9602, 0.7799], ["O", 0.0224, 0.754, 0.7441], ["O", 0.8021, 0.6622, 0.504], ["Ga", 0.6838, 0.2659, 0.7691], ["O", 0.6915, 0.1084, 0.7715], ["O", 0.5398, 0.8101, 0.939], ["Sc", 0.9163, 0.3767, 0.7455], ["O", 0.3447, 0.4359, 0.8123], ["Sc", 0.4378, 0.3715, 0.6165], ["O", 0.4556, 0.3712, 0.8917], ["Ga", 0.8895, 0.428, 0.5986], ["O", 0.0049, 0.2576, 0.7802], ["Sc", 0.5893, 0.9549, 0.9045], ["Ga", 0.9861, 0.6567, 0.788], ["O", 0.6923, 0.3001, 0.5223], ["Sc", 0.1892, 0.8088, 0.9509], ["O", 0.1869, 0.5494, 0.85], ["O", 0.1684, 0.4616, 0.5734], ["O", 0.5689, 0.2407, 0.5909], ["O", 0.4174, 0.1932, 0.8353], ["O", 0.5418, 0.7232, 0.6595], ["Sc", 0.1546, 0.5464, 0.6304], ["Sc", 0.4279, 0.5797, 0.7817], ["Sc", 0.7402, 0.7726, 0.8313], ["Sc", 0.8486, 0.8021, 0.9231], ["O", 0.0583, 0.718, 0.8344], ["O", 0.0112, 0.982, 0.8057], ["Sc", 0.4164, 0.8342, 0.6408], ["O", 0.0061, 0.3096, 0.6972], ["Sc", 0.9777, 0.7337, 0.5019], ["O", 0.1281, 0.1254, 0.6792], ["O", 0.8705, 0.148, 0.8424], ["Sc", 0.5097, 0.259, 0.528], ["O", 0.7557, 0.9543, 0.9309], ["Sc", 0.7898, 0.6935, 0.5706], ["O", 0.4073, 0.3609, 0.4852], ["Ga", 0.7374, 0.6271, 0.7498], ["O", 0.0156, 0.503, 0.7785], ["Sc", 0.003, 0.2166, 0.6442], ["O", 0.3178, 0.7166, 0.6729], ["Sc", 0.7066, 0.4087, 0.6788], ["O", 0.7403, 0.8896, 0.7847], ["Sc", 0.4842, 0.6501, 0.5588], ["Sc", 0.9077, 0.6264, 0.6727], ["O", 0.2371, 0.7322, 0.8991], ["O", 0.6684, 0.1323, 0.8917], ["O", 0.1771, 0.2249, 0.5192], ["O", 0.3365, 0.8404, 0.9836], ["Sc", 0.091, 0.0924, 0.5552], ["O", 0.1028, 0.6623, 0.97], ["O", 0.7773, 0.851, 0.6023], ["O", 0.0213, 0.7935, 0.9136], ["O", 0.7647, 0.2837, 0.7179], ["O", 0.1951, 0.1254, 0.8706], ["O", 0.7901, 0.7369, 0.7108], ["O", 0.2137, 0.3564, 0.7502], ["Sc", 0.7312, 0.2859, 0.9379], ["Sc", 0.0289, 0.8777, 0.8591], ["O", 0.8954, 0.8637, 0.4728], ["Sc", 0.1151, 0.1048, 0.923], ["Sc", 0.1855, 0.604, 0.538], ["O", 0.9883, 0.9958, 0.5997], ["O", 0.5379, 0.3115, 0.7607], ["Sc", 0.8036, 0.5315, 0.9092], ["O", 0.3494, 0.5922, 0.5194], ["Ga", 0.6498, 0.9091, 0.5744], ["O", 0.6244, 0.7637, 0.5537], ["O", 0.2055, 0.4702, 0.9255], ["O", 0.5383, 0.4061, 0.6718], ["O", 0.0533, 0.0175, 0.5047], ["O", 0.9507, 0.7512, 0.5614], ["O", 0.9889, 0.034, 0.892], ["Sc", 0.283, 0.8735, 0.5438], ["O", 0.8532, 0.166, 0.9467], ["O", 0.2773, 0.6772, 0.7735], ["Sc", 0.745, 0.2342, 0.5815], ["O", 0.8292, 0.6565, 0.7957], ["O", 0.7782, 0.6471, 0.6348], ["O", 0.2205, 0.9019, 0.7352], ["O", 0.4489, 0.5833, 0.9217], ["O", 0.7941, 0.362, 0.886], ["Sc", 0.8409, 0.0228, 0.7931], ["O", 0.8501, 0.3606, 0.9786], ["O", 0.8978, 0.8391, 0.9829], ["O", 0.2145, 0.9887, 0.5823], ["O", 0.0533, 0.5755, 0.4954], ["Ga", 0.8305, 0.0764, 0.8991], ["O", 0.2113, 0.8978, 0.8332], ["O", 0.0627, 0.2615, 0.9453], ["O", 0.9818, 0.5113, 0.6332], ["O", 0.9271, 0.2795, 0.5849], ["O", 0.984, 0.7851, 0.6602], ["Sc", 0.9091, 0.865, 0.7127], ["O", 0.3616, 0.9069, 0.4884], ["Sc", 0.5066, 0.204, 0.8895], ["O", 0.1367, 0.5736, 0.696], ["O", 0.3642, 0.1749, 0.7331], ["O", 0.7829, 0.9413, 0.6731], ["Sc", 0.2506, 0.1038, 0.6383], ["O", 0.4139, 0.6472, 0.8431], ["O", 0.4142, 0.9859, 0.7933], ["Sc", 0.7351, 0.4928, 0.5098], ["Sc", 0.0453, 0.8247, 0.6043], ["Ga", 0.246, 0.465, 0.7095], ["Ga", 0.8384, 0.9981, 0.6184], ["Sc", 0.1455, 0.4308, 0.8081], ["Sc", 0.3816, 0.2817, 0.7861], ["Sc", 0.0934, 0.6273, 0.9013], ["O", 0.8549, 0.862, 0.8604], ["Sc", 0.1223, 0.2133, 0.7342], ["O", 0.6004, 0.1483, 0.6795], ["O", 0.1492, 0.2144, 0.6032], ["Sc", 0.5344, 0.7, 0.8888], ["O", 0.1847, 0.1141, 0.7846], ["O", 0.8602, 0.4185, 0.4748], ["O", 0.2945, 0.4486, 0.6529], ["O", 0.8477, 0.1419, 0.6471], ["O", 0.527, 0.9358, 0.7249], ["O", 0.3928, 0.2126, 0.6457], ["Sc", 0.5068, 0.4405, 0.9445], ["O", 0.4646, 0.5428, 0.6057], ["O", 0.895, 0.0282, 0.7349], ["O", 0.3868, 0.519, 0.725], ["O", 0.3862, 0.7863, 0.5794], ["O", 0.3702, 0.3103, 0.5651], ["Sc", 0.6973, 0.7877, 0.6588], ["O", 0.7585, 0.3674, 0.625], ["O", 0.1566, 0.6874, 0.595], ["O", 0.6787, 0.4665, 0.9475], ["O", 0.5925, 0.6213, 0.7676], ["Sc", 0.2464, 0.7218, 0.8343], ["Ga", 0.0782, 0.384, 0.9087], ["Sc", 0.523, 0.103, 0.6283], ["O", 0.3905, 0.376, 0.9853], ["O", 0.5657, 0.5372, 0.5136], ["Sc", 0.1998, 0.7282, 0.7213], ["O", 0.5031, 0.1015, 0.5089], ["O", 0.4454, 0.0431, 0.8956], ["O", 0.7907, 0.3558, 0.7956], ["Ga", 0.2142, 0.3157, 0.5639], ["O", 0.1785, 0.9839, 0.955], ["O", 0.0605, 0.323, 0.8542], ["O", 0.8108, 0.518, 0.5628]]}, "definitions": "The barrier for holes is the channel's valence edge less the insulator's, and that for electrons is the insulator's conduction edge less the channel's. By our own rule, the glass's valence edge passes over one filled level for every 20 anions, which in oxides usually puts it 0.2 to 0.7 eV under the highest, and with nitrogen can put it further. Its conduction edge passes over up to as many empty levels that are spread over fewer than ten atoms.", "run_times": ["r²SCAN and HSE06 on the channel's crystal in our DFT code (8 atoms): 322 s on 16 vCPUs (Intel Xeon).", "melt, quench and vibrations of the glass with PET-MAD, 6 runs (110 atoms): 1,062 to 2,281 s each on 4 vCPUs (AMD EPYC, Intel Xeon).", "r²SCAN relaxation of the glass in our DFT code, 6 runs (110 atoms): 134 to 514 s each on 16 vCPUs (AMD EPYC, Intel Xeon).", "levels of the glass in our DFT code, once with HSE06 and twice with dielectric-dependent PBE0, 6 runs (110 atoms): 284 to 524 s each on 16 vCPUs (AMD EPYC, Intel Xeon).", "melt and quench of the insulator on the channel with PET-MAD, 10 runs (250 atoms): 617 to 1,292 s each on 16 vCPUs (AMD EPYC, Intel Xeon).", "r²SCAN relaxation of the stack in our DFT code, 10 runs (250 atoms): 325 to 581 s each on 16 vCPUs (AMD EPYC, Intel Xeon)."]}